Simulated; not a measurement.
{"formula": "Tl3PaPu2S6", "space_group": "C2/m", "property": "altermagnetism and spin splitting", "method": {"name": "r²SCAN+rVV10", "program": "dft", "known_error": "Its classing of a given order agreed with a second analysis for all 137 antiferromagnets in our tests, so it is as sure as the calculated order and structure."}, "notes": ["These values belong to the calculated collinear order, which may well not be the real one, and another order would have others.", "The values leave out spin–orbit coupling.", "The remaining notes are on the crystal's structure and ground state.", "Few compounds of Pa have been made, so a missing competing phase is likelier than usual.", "A partly filled 5f shell has several states in r²SCAN, and a calculation can end in one that is up to 0.1 eV per atom above the lowest, with another gap and another ranking of the magnetic orders.", "The moments on protactinium and plutonium are the spins alone, without the orbital moment, which opposes the spin and is usually as large or larger. The real moments on protactinium and plutonium, and their order, may be quite different, or they may vanish. With five 5f electrons plutonium's real moment is about 1 μB at most, and with six it is zero, so a larger spin here doesn't mean a larger real moment.", "r²SCAN puts the filled 5f levels of protactinium and plutonium too high and the empty ones too low, which can close a gap.", "r²SCAN+rVV10 can give a metal moments that are too large, or that the real one lacks, and can choose the wrong order."], "caution": "The crystal's structure or ground state is in some doubt; see the notes after the results.", "values": {"is_altermagnet": false, "largest_spin_moment_within_a_sphere_μB": 4.96}, "structure": {"cell": {"a": 7.111, "b": 12.28, "c": 7.767, "beta": 107.65}, "sites": [["Tl", "2a", 0, 0, 0], ["Tl", "4g", 0, 0.3313, 0], ["Pa", "2d", 0, 0.5, 0.5], ["Pu", "4h", 0, 0.1654, 0.5], ["S", "4i", 0.2461, 0, 0.7052], ["S", "8j", 0.2285, 0.338, 0.7005]], "relaxed_in": "r²SCAN+rVV10", "starting_structure": "a calculated one from the Alexandria database"}, "ground_state": {"method": "r²SCAN+rVV10", "program": "dft", "energy_above_hull_meV_per_atom": 54, "magnetic_order": "antiferromagnetic", "kind_of_order_is_decided_in_this_method": false}, "notes_on_the_results": {"notes": ["In the calculated order, spins are parallel out to 7.11 Å, and opposed in all of the Pa–Pa pairs at 7.77 Å and in all of the Pa–Pu pairs at 7.77 Å. The real crystal's pattern can be another.", "It isn't an altermagnet, since a translation takes one spin's atoms to the other's, which makes the two spins' bands the same at every k-point. None of the orders that were searched is one.", "The remaining notes are on the crystal's structure and ground state.", "The magnetic order is undecided, since the lowest states are too close to rank with confidence.", "Spin–orbit coupling takes the ground state's density of states at the Fermi level from 0.64 to 0.51 per eV per atom."]}}